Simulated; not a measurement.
{"material": "amorphous Al₇₂Si₂₈ oxide", "nominal_atomic_percent": {"Al": 27.27, "O": 62.12, "Si": 10.61}, "how_its_cells_were_made": "The learned potential PET-MAD-S 1.6 cooled 6 melts of about 102 atoms (starting temperature 3600 to 4300 K) at 78 to 94 K/ps, with its pressure corrected to DFT's, to 45% of their starting temperature, and then to 300 K in a few ps. VASP, in r²SCAN+rVV10 without spin, then relaxed each glass's atoms and volume at 0 K. Springs kept the hot anions from pairing. So fast a quench leaves more disorder than a real glass has, and the composition may really crystallise or unmix.", "cell": "Number 2 of 6. One cell's values scatter about the glass's.", "atoms_in_the_cell": {"Al": 28, "O": 64, "Si": 11}, "structure": {"method": "A learned potential's quench, last relaxed in r²SCAN+rVV10 by our DFT code.", "cubic_cell_side_angstrom": 10.7, "positions_angstrom": {"Al": [[1.07, 4.32, 0.24], [6.04, 5.66, 0.92], [7.57, 6.13, 3.72], [4.38, 10.16, 6.54], [3.85, 3.52, 1.16], [2.18, 7.02, 0.4], [4.88, 3.64, 9.42], [7.96, 10.33, 9.25], [1.15, 9.88, 2.85], [8.66, 3.8, 0.2], [7.57, 8.02, 0.14], [9.24, 10.24, 6.63], [3.75, 5.3, 5.42], [9.84, 4.98, 8.69], [2.62, 5.47, 8.41], [10.07, 7.36, 2.17], [1.88, 5.52, 2.84], [6.99, 3.1, 2.43], [6.34, 1.11, 7.91], [6.29, 8.42, 2.6], [10.48, 1.33, 5.09], [1.6, 0.16, 7.53], [2.39, 1.23, 4.81], [2.76, 8.18, 8.39], [5.55, 6.63, 8.77], [2.49, 2.2, 9.46], [5.6, 10.69, 0.35], [8.41, 7.38, 7.98]], "O": [[1.21, 2.72, 10.46], [4.66, 3.93, 4.94], [1.13, 9.08, 7.68], [4.78, 8.52, 3.33], [8.0, 0.3, 7.62], [9.23, 10.5, 4.89], [0.75, 5.04, 4.03], [4.57, 6.55, 6.27], [2.2, 8.51, 10.15], [9.22, 2.46, 4.85], [2.0, 2.03, 7.72], [3.26, 3.87, 8.81], [6.57, 7.52, 7.61], [9.32, 4.97, 5.63], [2.29, 4.26, 1.68], [6.48, 2.12, 3.87], [8.49, 3.55, 9.16], [10.16, 6.79, 8.39], [6.53, 9.2, 1.0], [7.69, 8.78, 3.52], [1.79, 5.67, 10.06], [2.54, 4.6, 6.54], [1.24, 2.53, 5.44], [0.24, 7.08, 5.69], [4.74, 4.73, 0.21], [3.19, 6.23, 3.89], [1.41, 10.27, 1.2], [6.39, 6.82, 10.33], [7.64, 4.34, 3.8], [6.25, 2.69, 8.68], [7.42, 3.53, 6.55], [8.19, 8.61, 9.33], [5.48, 9.04, 5.76], [7.24, 4.39, 1.06], [5.19, 0.96, 6.71], [3.84, 6.75, 8.93], [10.68, 0.55, 6.74], [0.93, 6.65, 1.74], [2.71, 0.05, 6.05], [8.79, 0.24, 2.43], [8.83, 0.43, 10.5], [9.36, 6.48, 3.57], [1.81, 6.86, 7.62], [8.2, 5.55, 8.06], [0.38, 4.12, 7.74], [3.47, 7.05, 1.56], [6.49, 6.62, 2.37], [3.96, 10.25, 0.52], [10.28, 8.97, 2.97], [5.07, 3.43, 2.42], [3.88, 9.37, 7.98], [4.03, 2.32, 10.53], [0.98, 0.57, 3.92], [8.87, 7.41, 1.02], [5.85, 4.92, 8.48], [9.38, 8.53, 6.97], [3.73, 1.68, 3.86], [10.08, 4.78, 10.59], [6.25, 0.06, 9.41], [2.2, 8.64, 3.4], [2.14, 0.34, 9.39], [6.62, 1.24, 1.19], [8.71, 2.56, 1.49], [6.93, 6.79, 5.15]], "Si": [[8.91, 9.77, 3.49], [2.45, 10.09, 10.7], [7.26, 4.07, 8.1], [0.34, 7.66, 7.25], [10.35, 5.89, 4.8], [1.51, 3.35, 6.86], [5.85, 7.53, 6.08], [3.45, 7.72, 3.07], [4.97, 2.7, 3.96], [8.26, 1.02, 1.16], [8.34, 3.72, 5.21]]}}, "density": {"method": "The volume that VASP's r²SCAN+rVV10 gave after the learned potential's quench.", "known_error": "It was 4% from the measured density (root mean square) in 45 oxide glasses and dense films.", "g_per_cm3": 2.83}, "thermal_conductivity": {"method": "Calculated by the harmonic theory of Allen and Feldman, in r²SCAN+rVV10 without spin, by our plane-wave PAW DFT code. That relaxed the cell's atoms again at its volume, to 0.003 eV/Å, and found its force constants by perturbation theory, at 500 eV and Γ. They were interpolated to 4×4×4 wavevectors, with the long-ranged forces of the Born charges. A mode's diffusivity sums its couplings to the others by the heat flux, and we gave that sum's delta function a Gaussian's standard deviation of 1.5 meV, which is four spacings of the lower half of the modes. The modes have Bose–Einstein statistics, and the structure is frozen at every temperature. Anharmonicity, the long free paths of sound waves, any electrons' heat and a film's interfaces are left out.", "known_error": "It usually reads low, and it failed its check on films. For about 55 bulk oxide glasses at room temperature, it gave a median 0.8 of the measured value, and 0.65 to 1.1 for eight in ten. About a quarter of those were measured as diffusivities, which we multiplied by our own heat capacities. For 19 oxide and nitride films the median was 0.8 too, but that range was 0.5 to 1.6, and it predicted the changes between one laboratory's films no better than assuming none. In–Zn and In–Ga–Zn oxides read 0.45 to 0.75, and no oxide of Hf or Zr could be checked. Other temperatures are nearly unchecked, and the cold values can be much lower still, as Si₃N₄'s was at 100 K.", "at_300_k_w_per_m_k": 1.19, "along_x_y_and_z_at_300_k_w_per_m_k": [1.21, 1.18, 1.18], "by_temperature_w_per_m_k": {"100 K": 0.493, "150 K": 0.748, "200 K": 0.94, "250 K": 1.08, "300 K": 1.19, "400 K": 1.33, "500 K": 1.41, "600 K": 1.47}}, "dielectric_response": {"method": "Perturbation theory in r²SCAN+rVV10 by our DFT code, on a shifted 2×2×2 mesh, with the ions' part from the harmonic modes at Γ. One soft mode can dominate that part in a cell.", "known_error": "These weren't themselves checked against measurements. In 356 oxide cells both constants were a median 2% above those of a method in VASP, whose static constant erred by about 25% against measured oxides. That one was 1.6 to 1.8 times too high for five of nine films with much La or Zr, and only 0.4 to 0.6 of the four highest measured constants, those of Nb₂O₅, SrTa₂O₆, LaLuO₃ and a bismuth borate.", "electronic_dielectric_constant": 2.58, "static_dielectric_constant": 6.87, "mean_born_charges_e": {"Al": 2.72, "O": -1.74, "Si": 3.23}}, "run_times": ["r²SCAN+rVV10 relaxation, perturbation theory with a field and Allen–Feldman sums in our DFT code (103 atoms): 403 s on 16 vCPUs (AMD EPYC)."]}